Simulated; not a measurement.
{"formula": "MgTaMoO6", "space_group": "P4_2nm", "property": "lattice thermal conductivity", "of": {"temperature_K": 600}, "method": {"name": "the phonons' Boltzmann equation with three-phonon, four-phonon and isotope scattering but none by spins, and wave-like tunnelling between branches, on forces from r²SCAN+U", "program": "The DFT code, phono3py 4.13 and FourPhonon 1.3, with our own scripts for the force constants", "known_error": "In our tests near 300 K, some in PBEsol, crystals that were too anharmonic for this method or had imaginary modes came out at 0.3 to 4 times the measured value."}, "notes": ["The crystal is taken as perfectly ordered, and any mixing of its elements on one kind of site, as in a solid solution, would usually lower the conductivity, and greatly if their masses differ widely.", "The forces are those of the ferromagnetic state that was calculated, at 0 K. Heat that the spins carry is left out, and so is their scattering of phonons. That scattering would lower the lattice's part, above all where the spins are disordered. In our test at 300 K, MnF₂, MnO and MnTe, and NiO and Fe₂O₃ with a U, came out at 0.7 to 1.4 times their measured conductivities, but Cr₂O₃ at 3.4 times.", "Wavevectors q are in the reciprocal axes of the conventional cell.", "The values leave out spin–orbit coupling.", "The remaining notes are on the crystal's structure and ground state.", "The gap in r²SCAN+U may be too narrow, but a U on Mo or W can also open a gap in a crystal that is really a metal.", "r²SCAN+U can choose the wrong magnetic order, or give one to a crystal that really has none.", "A U can give moments to a compound with one d electron that really has none, as it does the metal SrVO₃, and VO₂, whose ions really pair."], "caution": "Some of these results are doubtful; see the notes after them.", "values": {"conductivity_W_per_m_K": null}, "structure": {"cell": {"a": 4.656, "c": 9.31}, "sites": [["Mg", "2a", 0, 0, 0], ["Ta", "2a", 0, 0, 0.3402], ["Mo", "2a", 0, 0, 0.6684], ["O", "4c", 0.1922, 0.1922, 0.4992], ["O", "4c", 0.2029, 0.2029, 0.8272], ["O", "4c", 0.2103, 0.2103, 0.1762]], "relaxed_in": "r²SCAN+U (U = 2.7 eV on Mo)", "starting_structure": "a calculated one from the Alexandria database"}, "ground_state": {"method": "r²SCAN+U", "program": "dft", "energy_above_hull_meV_per_atom": 43, "magnetic_order": "ferromagnetic", "kind_of_order_is_decided_in_this_method": false}, "notes_on_the_results": {"notes": ["The conductivity isn't settled, since at 600 K the calculated widths of its phonons are on average 12.0% of their frequencies, and we trust this perturbation theory only up to 8%. The fitted force constants give no imaginary phonon.", "The solution itself came to 1.96 W/(m K), as a mean over directions. That and the figures below may be far off, and count as no values. In our tests, crystals that were too anharmonic mostly came out at 0.4 to 0.9 times their measured conductivities, but CuI at 4 times. The force constants were fitted to the forces in 78 randomly displaced supercells, with Born charges found by perturbation theory with PBEsol+U, on the crystal as relaxed in that, with a U of 4.38 eV on Mo.", "By direction, the solution came to 2.02 W/(m K) in the plane of a and b, and 1.83 along c.", "The heat capacity is 3.40 MJ/(m³ K). In displacements as large as classical thermal motion's, the cubic forces are 20% of the harmonic ones. The strongest bonds set that figure, which says little of a loosely held atom. Over all the modes, most of which carry little heat, the phonons' widths are on average 12.0% of their frequencies. Four-phonon collisions make 27% of the scattering of those that carry the heat.", "Half of the heat is carried by phonons below 84 cm⁻¹, and nine tenths below 290, in a spectrum that reaches 861. Half is carried by free paths of over 3.0 nm, in modes that hold 1.3% of the heat capacity. Half is carried by phonons that are faster than 2.8 km/s, and half by those that live longer than 1.0 ps. These medians follow whichever modes still carry the heat, so more scattering can raise them.", "By frequency, in steps of 50 cm⁻¹ from zero, the shares of the heat are 12, 47, 15, 6, 6, 5, 2 and 2%, with 5% above 400. By branch, counted from the lowest at each wavevector, the first 6 carry 10, 2, 15, 17, 24 and 4%, and the other 48 together 28%.", "These are the 8 modes with the largest shares of the heat on this mesh of 405 wavevectors, each with its number of equivalent wavevectors, its frequency, speed and lifetime, and their joint share: branch 4 at q = (1/9, 0, 0), ×4, 51 cm⁻¹, 6.0 km/s, 5.5 ps, 8.0%; branch 5 at q = (1/9, 0, 1/5), ×8, 73 cm⁻¹, 6.0 km/s, 3.1 ps, 7.4%; branch 5 at q = (0, 0, 1/5), ×2, 51 cm⁻¹, 6.8 km/s, 8.4 ps, 6.7%; branch 1 at q = (1/9, 0, 0), ×4, 30 cm⁻¹, 3.4 km/s, 13 ps, 6.0%; branch 3 at q = (2/9, 1/9, 0), ×8, 63 cm⁻¹, 4.1 km/s, 2.1 ps, 1.8%; branch 3 at q = (2/9, 1/9, 1/5), ×16, 69 cm⁻¹, 3.4 km/s, 1.5 ps, 1.7%; branch 5 at q = (2/9, 0, 1/5), ×8, 108 cm⁻¹, 4.8 km/s, 1.0 ps, 1.2%; branch 3 at q = (1/3, 2/9, 1/5), ×16, 79 cm⁻¹, 2.9 km/s, 1.5 ps, 1.1%. The modes nearest Γ also stand for the longer waves that the mesh misses, so their shares, and those of the lowest frequencies, depend on the mesh. The four-phonon rates are sampled at random, so the lifetime and share of a mode that is scattered mostly that way can be far off.", "It would be 28% higher without four-phonon scattering, the same with one isotope of each element, and the same by relaxation times, which treat every collision as resisting the flow. Tunnelling between modes gives 50% of it, or 0.97 W/(m K), which is left out of the shares of the heat above. Our own correction for the longest sound waves, which phono3py's mesh samples poorly, gives 7% of the conductivity. In grains of 100 nm, whose walls scatter every phonon, it is 1.85 W/(m K), or 94% as much. That includes 0.97 W/(m K) of tunnelling, which was calculated again with the walls' scattering added to the modes' widths. Of the heat in those grains, tunnelling aside, half is carried below 94 cm⁻¹ and nine tenths below 299, and the lowest three branches carry 27%. With tunnelling, the conductivity within such a grain is 1.92 W/(m K) along a, 1.92 along b and 1.71 along c. Tunnelling isn't calculated again for the mean values without four-phonon scattering and with one isotope of each element, but is held at 0.97 W/(m K).", "By the fitted force constants, the lowest optical mode at Γ is 46 cm⁻¹, moving the atoms mostly perpendicular to c, with 75% of its kinetic energy on Ta and 21% on Mo; and the lowest mode of the waves that double the cell, at A, is 37 cm⁻¹, moving the atoms mostly perpendicular to c, with 74% of its kinetic energy on Ta and 20% on Mo. Under 40 cm⁻¹ the fit can be off by tens of cm⁻¹, and can hide a weak instability. A mode can be low because its atoms are heavy, so these shares needn't show which atom is held most loosely.", "At 600 K its phonons are strongly damped. Heat then also shifts their frequencies, which is left out, and can change the value by a third or more.", "Its harmonic spectrum, by frozen waves, leaves it unsettled whether any mode is imaginary. The lowest came out at 1i cm⁻¹ at A.", "The remaining notes are on the crystal's structure and ground state.", "The magnetic order is undecided, since the lowest states are too close to rank with confidence.", "The gap depends on the order: in r²SCAN+U and on the same k-points, another state, with opposed spins and no net moment, has a gap that is 0.17 eV wider."]}, "run_times": {"this_property": ["Drawing of randomly displaced supercells: 2 s on 4 vCPUs (AMD EPYC).", "r²SCAN+U single point, 82 runs (spin-polarised): from 23 s (54 atoms, 12 k-points) to 2.6 min (90 atoms, 3×3×3 k-mesh) on 16 vCPUs (AMD EPYC), summing to 59 min.", "PBEsol+U single point, 5 runs (18 atoms, spin-polarised): from 10 s (32 k-points, light settings) to 30 s (192 k-points) on 4 vCPUs (AMD EPYC), summing to 76 s.", "PBEsol+U search for the lowest filling of the orbitals, 2 runs (18 atoms, 18 k-points, spin-polarised, light settings): 9 to 67 s each on 4 vCPUs (AMD EPYC).", "PBEsol+U relaxation (18 atoms, 75 k-points, spin-polarised, 7 steps): 18 s on 4 vCPUs (AMD EPYC).", "PBEsol+U single point with band energies (18 atoms, 192 k-points, bands at 60 k-points, spin-polarised): 18 s on 16 vCPUs (AMD EPYC).", "PBEsol+U single point with band energies (18 atoms, 192 k-points, bands at 22 k-points, spin-polarised): 30 s on 4 vCPUs (AMD EPYC).", "PBEsol+U DFPT permittivity and Born charges with their ground state (18 atoms, 64 k-points, further k-points of its own for the field's response, spin-polarised): 31 s on 16 vCPUs (AMD EPYC).", "phono3py and FourPhonon, phonon Boltzmann transport with three-phonon scattering and randomly sampled four-phonon processes, after a fit of force constants to given forces (18 atoms, 405 three-phonon q-points): 6.8 min on 16 vCPUs (Intel Xeon).", "Together these used 18 vCPU-hours."]}}